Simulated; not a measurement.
{"formula": "Li4CeCu3F12", "space_group": "Im-3", "property": "Bader charges", "method": {"name": "r²SCAN+U (U = 1 eV on Ce), with Bader's analysis of the density", "program": "our DFT code", "known_error": "In our tests on over 100 crystals, our DFT code's and VASP's mean charges of an element differed by 0.01 e in the median, and by about 0.3 e at most, in perchlorates, where our DFT code's match a calculation with all the electrons."}, "notes": ["A Bader charge is not an oxidation state: in a salt it's usually smaller, and in an alloy it also counts how the atoms share the space.", "Our own script averages the atoms' charges, and gives any maximum of the density on a bond between two like atoms of a non-metal or metalloid to those atoms.", "Electrons between the atoms, as in an electride, count as an atom's unless the density has a maximum there.", "The remaining notes are on the crystal's structure and ground state.", "r²SCAN+U can choose the wrong magnetic order, or give one to a crystal that really has none."], "caution": "The crystal's structure or ground state is in some doubt; see the notes after the results.", "values": {"mean_charges_e": {"Li": 0.91, "Ce": 2.36, "Cu": 1.21, "F": -0.8}, "mean_basin_volumes_Å3": {"Li": 2.7, "Ce": 15.7, "Cu": 11.0, "F": 12.0}}, "structure": {"cell": {"a": 7.413}, "sites": [["Li", "8c", 0.25, 0.25, 0.25], ["Ce", "2a", 0, 0, 0], ["Cu", "6b", 0, 0.5, 0.5], ["F", "24g", 0, 0.1732, 0.2987]], "relaxed_in": "r²SCAN+U (U = 1 eV on Ce)", "starting_structure": "a calculated one from the Alexandria database"}, "ground_state": {"method": "r²SCAN+U", "program": "our DFT code", "energy_above_hull_meV_per_atom": 27, "magnetic_order": "ferromagnetic", "kind_of_order_is_decided_in_this_method": false}, "notes_on_the_results": {"notes": ["The remaining notes are on the crystal's structure and ground state.", "The magnetic order is undecided, since the lowest states are too close to rank with confidence.", "The ground state's Fermi level lies less than 0.1 eV above a gap of about 0.4 eV, with 1 electron between them for every 20 atoms, and less than 0.1 eV below a gap of about 1.6 eV, with 2 holes between them for every 20 atoms.", "The crystal comes out as a metal with its U, which suits insulators: a U favours moments, and an order of charges or orbitals that would open a gap can be missed."]}, "run_times": {"this_property": ["Our DFT code, r²SCAN+U single point with Bader charges (20 atoms, 8×8×8 k-mesh, spin-polarised): 40 s on 16 vCPUs (Intel Xeon)."]}}